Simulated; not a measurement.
{"formula": "Na2Ti6O13", "space_group": "C2/m", "property": "relaxed structure and ground state", "method": {"name": "PBE", "program": "VASP 6.6.1", "in_general": "The crystal is relaxed with density functional theory in VASP, a plane-wave PAW code, using PBE, a GGA functional, with spin. DFT starts from a learned potential's guess (PET-MAD or PET-OMat) where that lies near the starting structure, and from the starting structure too where the guess goes far. A few collinear magnetic orders are tried wherever a moment survives, and the relaxation keeps the starting symmetry unless such an order lowers it. All this is at 0 K, for perfectly ordered crystals, without zero-point energy, spin–orbit coupling, a Hubbard U or long-range dispersion forces. VASP gives the energies, forces and stresses, and our own optimiser moves the atoms and the cell, with the stress corrected for the finite cutoff."}, "values": {"volume_Å3_per_atom": 12.49, "density_g_per_cm3": 3.43, "formation_energy_eV_per_atom": -2.904, "band_gap_eV": 3.0, "least_direct_gap_eV": 3.01, "magnetic_order": "none"}, "structure": {"cell": {"a": 15.259, "b": 3.753, "c": 9.278, "beta": 99.14}, "sites": [["Na", "4i", 0.4627, 0, 0.2697], ["Ti", "4i", 0.1148, 0, 0.0949], ["Ti", "4i", 0.1659, 0, 0.4354], ["Ti", "4i", 0.2267, 0, 0.7699], ["O", "2a", 0, 0, 0], ["O", "4i", 0.0705, 0, 0.2918], ["O", "4i", 0.1267, 0, 0.6134], ["O", "4i", 0.1623, 0, 0.9118], ["O", "4i", 0.2409, 0, 0.2454], ["O", "4i", 0.2976, 0, 0.571], ["O", "4i", 0.3559, 0, 0.8829]], "relaxed_in": "PBE", "starting_structure": "a measured one from the Crystallography Open Database", "before_relaxation": {"space_group": "C2/m", "cell": {"a": 15.11, "b": 3.744, "c": 9.169, "beta": 98.98}, "sites": [["Na", "4i", 0.4611, 0, 0.2658], ["Ti", "4i", 0.1144, 0, 0.0973], ["Ti", "4i", 0.1663, 0, 0.4364], ["Ti", "4i", 0.228, 0, 0.7709], ["O", "2a", 0, 0, 0], ["O", "4i", 0.0705, 0, 0.2924], ["O", "4i", 0.1266, 0, 0.6141], ["O", "4i", 0.1637, 0, 0.9132], ["O", "4i", 0.24, 0, 0.2447], ["O", "4i", 0.297, 0, 0.5713], ["O", "4i", 0.3567, 0, 0.883]]}}, "measured": ["Measured at an unlisted temperature: a = 15.110 Å, b = 3.744 Å, c = 9.169 Å and β = 98.98° (Kataoka et al., Chemistry of Materials, 2011; COD 4000748). The relaxed volume is 2.4% larger. In the measured cell, the relaxed fractional coordinates put every atom within 0.04 Å of its measured place."], "notes_on_the_results": {"notes": ["Relaxed Na₂Ti₆O₁₃: space group C2/m, 21 atoms in the primitive cell, 12.49 Å³ per atom, 3.43 g/cm³", "Neighbours: Na has 6 O (2 at 2.48, 2 at 2.65 and 2 at 3.00 Å) [3 more O at 3.25 to 3.30 Å]. Ti1, Ti2 and Ti3 have 6 O at 1.76 to 2.28 Å [TiO₆ octahedron, uneven bonds, angles 77 to 109°]. O1 has 2 Ti at 1.83 Å (180° apart). O2 has 2 Ti at 1.81 and 2.05 Å (108° apart) and 2 Na at 2.48 Å. O3 has 2 Ti at 1.84 and 1.93 Å (110° apart) and 2 Na at 2.65 Å. O4 has 2 Ti at 1.76 and 1.95 Å (168° apart) and 2 Na at 3.00 Å. O5 has 4 Ti (2 at 1.95, 1 at 2.19 and 1 at 2.25 Å, the nearest two 148° apart). O6 has 4 Ti (2 at 1.96, 1 at 2.20 and 1 at 2.28 Å). O7 has 3 Ti (2 at 1.93 and 1 at 2.08 Å). The shortest Ti–Ti distance is 3.09 Å, Na–Ti 3.42 Å and Na–Na 3.75 Å.", "Formation energy: −2.904 eV per atom, from bcc Na (space group Im-3m), hcp Ti (space group P6_3/mmc) and O₂ molecules.", "Magnetism: no moments survive from a start with parallel spins.", "Band gap (PBE): 3.00 eV, indirect, from a point near k = (0.35, 0.42, −0.27) to a point near k = (1, 0.33, 0). The least direct gap is 3.01 eV, at a point near k = (1, 0.33, 0). Here k is in the reciprocal axes of the conventional cell."]}, "run_times": {"this_calculation": ["VASP, PBE single point, 2 runs (21 atoms): 68 s (25 k-points, spin-polarised, light settings) and 1.8 min (80 k-points) on 32 vCPUs.", "The learned potential PET-OMat, finite-difference Hessian to precondition DFT's relaxation (21 atoms): 12 s on 4 vCPUs (AMD EPYC).", "VASP, PBE relaxation (21 atoms, 25 k-points, 4 steps): 2.0 min on 32 vCPUs (Intel Xeon).", "VASP, PBE single point with band energies (21 atoms, 36 k-points, bands at 126 k-points): 4.5 min on 32 vCPUs (Intel Xeon).", "Together these used 5.0 vCPU-hours."]}}